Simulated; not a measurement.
{"material": "amorphous SiO₂/largely crystalline HfO₂ with an oxide layer of 75% Ba and 25% V", "family": "dipole layers between amorphous silica and largely crystalline hafnia", "design": {"dopant": "V", "codopant": "Ba", "share": 75}, "added_cations_1e14_per_cm2": {"Ba": 5.44, "V": 1.81}, "method": "Learned potentials made this structure. NEP89 quenched the two films, and PET-MAD relaxed them, and then, with every mass set to 25 u, melted the middle of the stack at 5000 K, held it at 3200 K for 4.5 ps, cooled it to 1400 K in 9 ps and then to 100 K, and relaxed it. r²SCAN at 500 eV (PAW, Γ point, dipole correction) then relaxed it for up to 12 steps, towards 0.12 eV/Å. Atoms tagged 0 stayed where the potentials put them, and those tagged 2 moved as one body. The undoped stacks' and crystalline oxides' values were calculated beforehand in the DFT code, with the same PAW files. A threshold shift is the vacuum step of a blank, which is the same stack with a layer of HfO₂, less this stack's.", "check_against_measurements": "This method missed its check: for six elements, differences between mean shifts were 0.32 V off, where 0.25 was allowed and predicting no change gives 0.44. That supports a large change's direction, and not its size. The other quantities are unchecked. No measured shift was compared for Ba. No measured shift was compared for V.", "limits": "There is no silicon channel, gate metal or fixed charge, and the layer was put at the interface by hand. The potentials have no explicit long-range electrostatics. PET-MAD's energies favour large dipoles more than r²SCAN's do, so it probably exaggerates differences between layers. The slab's free faces can set its gap. The melt's height is fixed by an assumed volume for each oxide, which the added thickness mostly repeats.", "note": "This is one small glass. Its step scatters from glass to glass by 0.6 to 1.2 V, depending on the layer, so only the mean of many is a prediction. A state's shares are as the DFT code divides it among the atoms, and another division would give other shares.", "zero_of_the_shifts": "The blank only adds HfO₂ to HfO₂, which should shift nothing, yet its vacuum step lies 0.26 ± 0.05 V from that of the stack with no layer, for an unknown cause. So the zero of these shifts is unsure by about that much, and those from the blank were mostly more negative than the measured ones.", "threshold_shift_of_all_cells_V": {"mean": -1.229, "standard_error": 0.091, "cells": 128, "mean_from_the_stack_with_no_layer": -0.965}, "r2SCAN": {"vacuum_step_hafnia_less_silica_eV": -0.584, "slab_gap_eV": 3.111, "highest_filled_state_shares": {"O": 0.91, "Si": 0.03, "Hf": 0.02, "Ba": 0.04, "V": 0.0}, "lowest_empty_state_shares": {"O": 0.29, "Si": 0.0, "Hf": 0.01, "Ba": 0.02, "V": 0.67}, "threshold_shift_V": -0.164, "largest_force_left_eV_per_angstrom": 0.254, "dopants": {"Ba": {"effective_coordination_number": 5.38, "oxygen_bond_angstrom": 2.732, "share_of_its_oxygens_on_Si": 0.43, "share_of_its_oxygens_on_Hf": 0.43}, "V": {"effective_coordination_number": 3.82, "oxygen_bond_angstrom": 1.714, "share_of_its_oxygens_on_Si": 0.12, "share_of_its_oxygens_on_Hf": 0.38}}, "Si_O_Si_bridges": 43, "oxygens_on_one_Si": 10, "O_O_bonds": 0}, "structure_from_the_learned_potentials": {"cell_angstrom": [10.5, 10.5, 30.0], "elements": "O Si Si O Si Si O O O O O O O O Si Si O Si O O Si O Si O O O O O O O O O Si Si Si Si O Si O O O O O O O O O Si Si Si O O Si O Si Si Si O O Si O Si O O O O O O O O Si O O O O Hf O Hf Hf O O Hf O O Hf O O O O O O O O O Hf O O O O Hf Hf O Hf Hf Hf O O Hf O Hf O O Hf Hf Hf O Hf O Hf Hf O Hf O O O O O O O O O O O O Hf O O Hf O O Hf Hf O O Ba Ba Ba O O Ba V O O O O O O Ba O Ba O V O", "tags": "0011110101001001111010101000011110000011100111111000010001011110000010012121122121112112222211121212122112222122222112121111111221211112222112121111111111111111111", "positions_angstrom": [[3.792, 8.636, 7.856], [7.759, 6.128, 6.123], [10.057, 1.187, 9.691], [5.974, 9.382, 12.641], [0.354, 8.592, 9.227], [3.157, 8.793, 10.667], [2.529, 9.743, 5.927], [3.999, 5.259, 10.061], [0.84, 8.974, 7.73], [9.816, 7.306, 9.272], [9.82, 1.981, 8.259], [0.315, 0.647, 6.239], [1.701, 8.208, 10.116], [5.934, 2.507, 5.833], [5.158, 8.145, 8.598], [6.039, 0.321, 12.044], [8.087, 3.56, 11.988], [3.181, 1.164, 9.331], [4.735, 1.261, 12.371], [5.305, 6.587, 8.215], [3.713, 2.439, 12.007], [7.894, 6.068, 7.734], [4.826, 5.262, 11.486], [7.062, 10.428, 5.787], [6.524, 3.035, 9.875], [6.581, 5.103, 5.675], [7.075, 1.338, 7.985], [5.059, 8.904, 5.55], [7.426, 7.683, 5.714], [4.608, 8.246, 10.131], [3.07, 8.578, 12.286], [6.219, 0.447, 10.407], [7.398, 4.16, 10.652], [0.003, 4.905, 6.262], [1.467, 10.311, 7.012], [2.9, 5.617, 6.056], [6.392, 8.9, 7.855], [5.436, 4.038, 6.14], [4.404, 3.902, 12.234], [4.534, 6.463, 12.506], [8.753, 1.463, 10.627], [0.161, 3.307, 6.109], [8.515, 2.015, 5.936], [6.392, 5.346, 11.075], [10.133, 6.546, 14.552], [8.761, 9.461, 18.597], [3.307, 2.418, 10.389], [8.523, 1.976, 12.179], [6.108, 1.562, 9.249], [7.073, 1.446, 6.367], [10.377, 5.223, 7.861], [4.625, 1.343, 8.564], [3.629, 8.592, 6.22], [8.688, 4.877, 9.902], [6.535, 8.962, 6.216], [9.963, 1.967, 6.639], [4.356, 5.309, 8.48], [2.39, 2.339, 12.901], [9.2, 5.596, 5.541], [9.69, 10.282, 17.466], [3.073, 10.376, 10.348], [3.655, 7.494, 13.415], [10.175, 9.995, 9.744], [1.372, 5.433, 5.588], [4.016, 4.548, 5.469], [2.956, 5.472, 7.682], [5.168, 4.098, 7.756], [2.117, 0.875, 8.086], [9.855, 2.017, 13.037], [3.246, 7.139, 5.649], [9.157, 5.873, 8.714], [7.322, 1.092, 12.771], [4.272, 7.398, 24.531], [4.408, 2.882, 17.101], [0.775, 10.212, 24.486], [6.08, 10.47, 20.378], [4.278, 9.12, 20.95], [0.774, 3.592, 22.996], [4.275, 8.844, 23.009], [7.793, 3.881, 20.83], [6.026, 5.007, 22.514], [2.543, 5.208, 20.403], [9.633, 6.772, 18.637], [5.732, 6.503, 18.726], [4.274, 3.591, 22.998], [7.524, 2.733, 17.05], [2.451, 1.314, 18.738], [6.026, 10.257, 22.524], [0.774, 4.957, 24.471], [7.772, 10.211, 24.485], [7.776, 4.958, 24.471], [2.524, 5.006, 22.515], [7.761, 6.358, 20.301], [5.989, 1.365, 18.87], [2.492, 10.444, 20.341], [7.772, 2.154, 24.527], [0.761, 3.844, 20.871], [7.772, 7.398, 24.529], [6.008, 3.865, 18.984], [6.023, 6.254, 24.101], [7.602, 7.708, 18.681], [4.272, 2.152, 24.529], [0.774, 8.845, 23.011], [0.801, 2.547, 19.283], [7.666, 2.641, 19.094], [2.525, 2.477, 22.714], [9.524, 7.731, 22.719], [7.774, 8.845, 23.01], [9.523, 10.257, 22.529], [6.031, 5.238, 20.417], [6.023, 7.73, 22.718], [2.523, 10.258, 22.526], [9.523, 6.252, 24.101], [9.522, 1.01, 24.11], [2.524, 6.253, 24.101], [0.838, 6.346, 20.413], [9.548, 5.316, 20.301], [0.774, 2.154, 24.526], [9.463, 10.348, 20.405], [6.023, 1.006, 24.108], [1.18, 8.928, 14.67], [1.002, 7.702, 18.729], [9.565, 3.816, 18.861], [0.731, 1.112, 20.676], [7.901, 1.155, 20.481], [5.935, 9.048, 18.918], [4.219, 1.055, 20.586], [9.523, 2.478, 22.715], [4.278, 10.21, 24.483], [2.44, 3.816, 18.911], [4.275, 4.957, 24.471], [4.281, 6.352, 20.861], [2.781, 6.554, 18.783], [0.719, 9.046, 20.546], [4.33, 7.789, 19.448], [9.525, 5.006, 22.513], [6.022, 2.478, 22.715], [7.773, 3.593, 22.996], [2.524, 7.732, 22.719], [4.238, 3.814, 20.832], [4.249, 2.55, 19.167], [2.524, 1.008, 24.109], [7.794, 9.128, 20.907], [0.774, 7.398, 24.53], [8.658, 5.145, 16.258], [0.706, 3.914, 11.873], [4.234, 5.584, 16.42], [1.406, 7.005, 16.646], [5.999, 3.964, 15.266], [1.045, 0.186, 12.632], [1.075, 7.279, 14.973], [2.84, 9.08, 18.804], [9.093, 10.436, 16.039], [5.68, 1.103, 15.52], [0.594, 9.461, 17.623], [0.813, 1.776, 10.451], [7.483, 7.26, 16.812], [2.942, 10.17, 16.422], [9.828, 1.165, 18.465], [7.008, 9.343, 14.955], [2.358, 6.534, 13.914], [5.933, 2.589, 16.24], [4.278, 8.024, 14.788]]}, "structure_after_r2SCAN": {"cell_angstrom": [10.5, 10.5, 30.0], "elements": "O Si Si O Si Si O O O O O O O O Si Si O Si O O Si O Si O O O O O O O O O Si Si Si Si O Si O O O O O O O O O Si Si Si O O Si O Si Si Si O O Si O Si O O O O O O O O Si O O O O Hf O Hf Hf O O Hf O O Hf O O O O O O O O O Hf O O O O Hf Hf O Hf Hf Hf O O Hf O Hf O O Hf Hf Hf O Hf O Hf Hf O Hf O O O O O O O O O O O O Hf O O Hf O O Hf Hf O O Ba Ba Ba O O Ba V O O O O O O Ba O Ba O V O", "tags": "0011110101001001111010101000011110000011100111111000010001011110000010012121122121112112222211121212122112222122222112121111111221211112222112121111111111111111111", "positions_angstrom": [[3.792, 8.636, 7.856], [7.759, 6.128, 6.123], [10.078, 1.175, 9.681], [5.961, 9.302, 12.458], [0.324, 8.603, 9.221], [3.135, 8.794, 10.638], [2.529, 9.743, 5.927], [3.942, 5.233, 10.041], [0.84, 8.974, 7.73], [9.794, 7.307, 9.27], [9.82, 1.981, 8.259], [0.315, 0.647, 6.239], [1.669, 8.222, 10.102], [5.934, 2.507, 5.833], [5.158, 8.145, 8.598], [6.084, 0.28, 11.984], [7.86, 3.577, 12.004], [3.171, 1.155, 9.339], [4.808, 1.253, 12.319], [5.305, 6.587, 8.215], [3.753, 2.414, 12.002], [7.894, 6.068, 7.734], [4.88, 5.23, 11.384], [7.062, 10.428, 5.787], [6.505, 3.03, 9.818], [6.581, 5.103, 5.675], [7.075, 1.338, 7.985], [5.059, 8.904, 5.55], [7.426, 7.683, 5.714], [4.585, 8.234, 10.112], [3.085, 8.508, 12.239], [6.275, 0.432, 10.355], [7.39, 4.149, 10.568], [0.003, 4.905, 6.262], [1.467, 10.311, 7.012], [2.9, 5.617, 6.056], [6.392, 8.9, 7.855], [5.436, 4.038, 6.14], [4.476, 3.889, 12.178], [4.761, 6.465, 12.384], [8.815, 1.611, 10.607], [0.161, 3.307, 6.109], [8.515, 2.015, 5.936], [6.4, 5.379, 10.847], [10.248, 5.646, 13.449], [8.781, 9.027, 17.478], [3.304, 2.417, 10.395], [8.494, 2.063, 12.148], [6.102, 1.555, 9.228], [7.073, 1.446, 6.367], [10.377, 5.223, 7.861], [4.625, 1.343, 8.564], [3.629, 8.592, 6.22], [8.73, 4.819, 9.876], [6.535, 8.962, 6.216], [9.963, 1.967, 6.639], [4.356, 5.309, 8.48], [2.472, 2.351, 12.956], [9.2, 5.596, 5.541], [9.896, 9.82, 16.529], [3.103, 10.369, 10.338], [3.653, 7.301, 13.216], [10.085, 9.985, 9.71], [1.372, 5.433, 5.588], [4.016, 4.548, 5.469], [2.956, 5.472, 7.682], [5.168, 4.098, 7.756], [2.117, 0.875, 8.086], [9.786, 2.281, 13.046], [3.246, 7.139, 5.649], [9.157, 5.873, 8.714], [7.426, 0.986, 12.672], [4.421, 6.796, 23.554], [4.364, 2.072, 16.249], [0.923, 9.611, 23.51], [6.231, 9.852, 19.392], [4.47, 8.497, 19.964], [0.923, 2.991, 22.02], [4.423, 8.242, 22.032], [7.907, 3.286, 19.867], [6.175, 4.406, 21.538], [2.705, 4.65, 19.434], [9.754, 6.397, 17.946], [5.944, 5.925, 17.771], [4.422, 2.99, 22.022], [7.747, 2.064, 16.158], [2.585, 0.764, 17.899], [6.175, 9.656, 21.548], [0.922, 4.356, 23.494], [7.92, 9.61, 23.509], [7.925, 4.357, 23.495], [2.673, 4.405, 21.539], [7.878, 5.755, 19.407], [6.137, 0.787, 17.891], [2.613, 9.85, 19.425], [7.92, 1.552, 23.55], [0.938, 3.282, 19.921], [7.92, 6.797, 23.553], [6.141, 3.254, 17.948], [6.172, 5.652, 23.124], [7.777, 7.121, 17.763], [4.42, 1.55, 23.553], [0.923, 8.244, 22.035], [0.934, 2.004, 18.371], [7.879, 2.057, 18.194], [2.673, 1.876, 21.737], [9.673, 7.13, 21.743], [7.922, 8.244, 22.033], [9.671, 9.656, 21.553], [6.172, 4.64, 19.422], [6.172, 7.129, 21.742], [2.672, 9.657, 21.55], [9.672, 5.651, 23.125], [9.671, 0.409, 23.134], [2.672, 5.652, 23.124], [1.039, 5.779, 19.483], [9.699, 4.801, 19.383], [0.922, 1.553, 23.549], [9.609, 9.752, 19.426], [6.172, 0.405, 23.131], [0.8, 8.236, 13.905], [1.16, 7.157, 17.83], [9.712, 3.299, 17.95], [0.832, 0.536, 19.737], [8.045, 0.548, 19.541], [6.074, 8.491, 17.886], [4.392, 0.434, 19.662], [9.671, 1.877, 21.739], [4.426, 9.608, 23.506], [2.587, 3.277, 17.918], [4.423, 4.356, 23.495], [4.43, 5.772, 19.846], [2.931, 5.981, 17.76], [0.865, 8.475, 19.662], [4.495, 7.202, 18.42], [9.673, 4.405, 21.537], [6.17, 1.877, 21.738], [7.921, 2.992, 22.02], [2.673, 7.131, 21.742], [4.39, 3.239, 19.878], [4.39, 1.936, 18.309], [2.672, 0.407, 23.132], [7.956, 8.514, 19.88], [0.922, 6.797, 23.554], [8.521, 4.34, 15.022], [0.866, 3.985, 11.65], [3.821, 4.587, 15.57], [1.079, 6.244, 15.868], [6.019, 3.249, 14.607], [0.724, 0.201, 12.855], [0.913, 6.622, 14.202], [2.972, 8.523, 17.897], [9.582, 10.106, 15.013], [5.827, 0.419, 14.892], [0.74, 8.962, 16.821], [0.867, 1.653, 10.453], [7.826, 6.648, 15.899], [3.356, 9.994, 15.684], [9.952, 0.675, 17.548], [7.282, 8.796, 14.496], [2.454, 6.126, 13.36], [6.051, 1.901, 15.615], [4.136, 7.726, 14.661]]}, "run_times": ["melt and quench of 2 cells with the learned potential PET-MAD, 64 runs (163 atoms): 2,195 to 5,053 s each on 4 vCPUs (AMD EPYC, Intel Xeon).", "r²SCAN relaxation, 128 runs (163 atoms): 127 to 901 s each on 16 vCPUs (AMD EPYC, Intel Xeon).", "HSE06 single point, 4 runs (163 atoms): 440 to 866 s each on 16 vCPUs (AMD EPYC, Intel Xeon)."]}